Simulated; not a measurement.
{"formula": "K2CeSc2S6", "space_group": "C2/m", "property": "effective masses", "method": {"name": "r²SCAN+rVV10 without spin–orbit coupling or phonons, as the bare bands' conductivity masses, averaged over each edge's carriers at 300 K", "program": "The DFT code and BoltzTraP2 26.3.1"}, "notes": ["A carrier's mass is the harmonic mean over directions.", "The distance to the next band is the least at one k-point, among the states within 0.1 eV of the edge.", "A density-of-states mass gives the effective density of states at 300 K, and can lie under the conductivity mass where a band isn't parabolic.", "Values are capped at 50 mₑ. A heavier mass is only rough, and the interpolation's noise can make it far too light.", "Coordinates of k are in the reciprocal axes of the conventional cell.", "The remaining notes are on the crystal's structure and ground state.", "r²SCAN leaves the 4f electron of trivalent Ce at the Fermi level, which can make an insulator a metal. A partly filled 4f shell has several states in r²SCAN, and a calculation can end in one that is up to 0.1 eV per atom above the lowest.", "The gap in r²SCAN+rVV10 is typically 20 to 30% too narrow, by our tests."], "caution": "Some of these results are doubtful; see the notes after them.", "values": {"electron_mass_mₑ": "over 50", "electron_masses_by_direction_mₑ": {"along a": "over 50", "along b": "over 50", "normal to the ab plane": "over 50"}, "electron_density_of_states_mass_mₑ": 36, "effective_density_of_conduction_states_at_300_K_per_cm3": 5.3e+21, "conduction_bottom_at": "zone-boundary point k = (0.5, 0.5, −0.5)", "distance_to_the_next_conduction_band_eV": 0.15, "hole_mass_mₑ": 1.3, "hole_masses_by_direction_mₑ": {"along a": 0.77, "along b": 1.1, "normal to the ab plane": 34}, "hole_density_of_states_mass_mₑ": 2.6, "effective_density_of_valence_states_at_300_K_per_cm3": 1.1e+20, "valence_top_at": "Γ", "distance_to_the_next_valence_band_eV": 0.0}, "structure": {"cell": {"a": 6.645, "b": 11.596, "c": 7.7, "beta": 106.63}, "sites": [["K", "4g", 0, 0.1652, 0], ["Ce", "2c", 0, 0, 0.5], ["Sc", "4h", 0, 0.3333, 0.5], ["S", "4i", 0.2818, 0, 0.3061], ["S", "8j", 0.2356, 0.1733, 0.693]], "relaxed_in": "r²SCAN+rVV10", "starting_structure": "a calculated one from the Alexandria database"}, "ground_state": {"method": "r²SCAN+rVV10", "program": "dft", "energy_above_hull_meV_per_atom": 33, "magnetic_order": "none"}, "notes_on_the_results": {"notes": ["Electrons, whose edge lies at the zone-boundary point k = (0.5, 0.5, −0.5): 750 mₑ along a, 800 along b and 5200 normal to the ab plane, with a harmonic mean of 1100. Their density-of-states mass, with all bands and valleys, is 35.6 mₑ. At the edge's own wavevector, the next band lies 0.16 eV higher. Among the states within 0.1 eV of the edge, that vertical distance falls to about 0.15 eV.", "With spin–orbit coupling the conduction bottom is at Γ, so the electrons' masses may differ from these.", "The gap of these bands, 1.40 eV, is well under HSE06's with spin–orbit coupling, 2.37, so their edges may be other states than the real ones, or have other shapes.", "The conduction band may be cerium's 4f, which r²SCAN misplaces.", "The remaining notes are on the crystal's structure and ground state.", "Its Ce comes out tetravalent, with no moment, which is doubtful in a compound without N, O, F or Cl: in our tests Ce was trivalent in all 30 such compounds that had a gap and a measured structure, though most of their formulas ask for that. So the real crystal, if it exists, may have moments on Ce, and then a narrower gap or none, whatever the method's usual error."], "on_the_method": {"known_error": "We have no test on bands as narrow as its electrons', whose masses depend strongly on the functional, and whose real carriers often hop as small polarons."}}, "run_times": {"this_property": ["r²SCAN+rVV10 single point with band energies, 6 runs (11 atoms, 40 k-points): from 8 s (bands at 64 k-points) to 19 s (bands at 320 k-points) on 16 vCPUs, summing to 64 s.", "BoltzTraP2, band interpolation and Boltzmann transport (11 atoms, 10 bands, 650 irreducible k-points): 31 s on 4 vCPUs (Intel Xeon).", "Together these used 19 vCPU-minutes."]}}